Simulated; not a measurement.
{"formula": "ErTmAg2Te4", "space_group": "Cmm2", "property": "relaxed structure and formation energy", "method": {"name": "r²SCAN+rVV10", "program": "our DFT code"}, "notes": ["A learned potential took the relaxation's first steps, and DFT finished it. No distortion of lower symmetry was looked for, except any that an order of spins or orbitals brings, so the crystal may be unstable against one.", "The values with spin–orbit coupling rest on a further run, with no atom moved. All the others leave it out. In our tests on six compounds, our DFT code and VASP differed by 0.01 eV per atom on average in the coupling's effect on the formation energy.", "The hull is built from a list of measured and predicted phases of these elements, in the same method. Most of those were relaxed by a learned potential and then loosely by DFT, which in a few left the potential's cell as it was.", "A label such as Te1 counts that element's sites, in the structure's order.", "Our list of phases has no other structure of this formula, so none was compared.", "Er and Tm are calculated as trivalent, with their 4f electrons held in the core, so those moments and levels are left out. Their PAW files are pslibrary's, regenerated with an added f projector that was set by agreement with VASP.", "Holding 4f in the core leaves false steps in formation energy from one lanthanide to the next. The energy above the hull mostly cancels these steps. A frozen 4f shell overstates the lanthanides' contraction. In our r²SCAN tests against measured cells, insulators' volumes were typically 2% too large with Pr or Nd and 1 to 2% too small with Dy to Tm, against 0.5% too large with Y, La or Lu. Tm's empty 4f level may really lie below the conduction band, and narrow the gap.", "r²SCAN+rVV10 puts Cu's and Ag's filled d levels too high, so such a compound's gap is typically 0.6 to 1.1 eV too narrow, and can close.", "Its values with spin–orbit coupling are our DFT code's without it, plus the changes that VASP finds in r²SCAN, since our DFT code can't add it with our PAW files that hold 4f electrons in the core."], "values": {"formation_energy_eV_per_atom": -1.056, "energy_above_hull_meV_per_atom": 0, "band_gap_eV": 1.04, "gap_is_direct": false, "least_direct_gap_eV": 1.09, "density_g_per_cm3": 7.75, "volume_Å3_per_atom": 28.44, "magnetic_order_without_4f_moments": "none", "formation_energy_with_spin_orbit_eV_per_atom": -1.042, "band_gap_with_spin_orbit_eV": 0.98, "least_direct_gap_with_spin_orbit_eV": 1.02, "dimensions_of_bonding": 3, "is_polar": true, "nearest_neighbours_Å": {"Ag–Te": 2.86, "Tm–Te": 2.99, "Er–Te": 3.0}, "neighbours": {"Ag": "4 Te (2 at 2.86 and 2 at 2.87 Å), 2 Er at 3.64 Å and 2 Tm at 3.64 Å [AgTe₄ tetrahedron, angles 102 to 125°]", "Er": "6 Te (2 at 3.00, 2 at 3.01 and 2 at 3.10 Å) and 4 Ag at 3.64 Å [ErTe₆ octahedron, angles 82 to 97°]", "Tm": "6 Te (2 at 2.99, 2 at 3.01 and 2 at 3.09 Å) and 4 Ag at 3.64 Å [TmTe₆ octahedron, angles 81 to 97°]", "Te1": "2 Ag at 2.86 Å, 1 Er at 3.00 Å and 2 Tm at 3.01 and 3.09 Å", "Te2": "2 Ag at 2.87 Å, 1 Tm at 2.99 Å and 2 Er at 3.01 and 3.10 Å"}, "lowest_mixture_of_other_formulas": [{"formula": "ErAgTe2", "space_group": "P-42_1m", "share_of_atoms": 0.5, "formation_energy_eV_per_atom": -1.06, "structure_is_from": "the Materials Project"}, {"formula": "Tm2Te3", "space_group": "Fddd", "share_of_atoms": 0.312, "formation_energy_eV_per_atom": -1.635, "structure_is_from": "the Materials Project"}, {"formula": "Ag2Te", "space_group": "P2_1/c", "share_of_atoms": 0.188, "formation_energy_eV_per_atom": -0.081, "structure_is_from": "the Materials Project"}], "energy_above_that_mixture_meV_per_atom": 0}, "structure": {"cell": {"a": 9.969, "b": 9.969, "c": 4.579}, "sites": [["Ag", "4c", 0.25, 0.25, 0], ["Er", "2a", 0, 0, 0.1962], ["Tm", "2b", 0, 0.5, 0.8023], ["Te", "4d", 0.2982, 0, 0.2899], ["Te", "4e", 0, 0.2031, 0.7087]], "relaxed_in": "r²SCAN+rVV10", "before_relaxation": {"source": "a calculated one from the Open Quantum Materials Database", "space_group": "Cmm2", "cell": {"a": 10.009, "b": 10.018, "c": 4.684}, "sites": [["Ag", "4c", 0.25, 0.25, 0], ["Er", "2a", 0, 0, 0.1958], ["Tm", "2b", 0, 0.5, 0.8037], ["Te", "4d", 0.2995, 0, 0.2899], ["Te", "4e", 0, 0.2018, 0.7094]]}}, "notes_on_the_results": {"notes": ["Through its 4 Te, Ag shares edges with 2 Er and 2 Tm, and corners with 4 Ag (Ag–Te–Ag 121°), 2 Er and 2 Tm. Through its 6 Te, Er shares edges with 4 Ag and 2 Er, and corners with 4 Ag and 8 Tm. Through its 6 Te, Tm shares edges with 4 Ag and 2 Tm, and corners with 4 Ag and 8 Er.", "The formation energy is relative to fcc Ag, hcp Er (taken without spin, though weak 5d moments would lower that metal by about 20 meV per atom in r²SCAN with 4f frozen), hcp Tm (taken without spin, though weak 5d moments would lower that metal by about 25 meV per atom in r²SCAN with 4f frozen) and trigonal Te.", "No moments survive from a start with parallel spins.", "The band gap is indirect, from Γ to a point near k = (0, 0, 0.06). At their nearest, the two edges' k-points lie 0.08 Å⁻¹ apart. The least direct gap lies at a point near k = (0, 0, 0.03). Here k is in the reciprocal axes of the conventional cell.", "In VASP's r²SCAN, the gap with spin–orbit coupling is 1.01 eV, against 1.07 eV without it."], "on_the_method": {"known_error": "On compounds with a large volume per atom in our tests, it missed measured formation enthalpies by 0.06 eV per atom and volumes by 1.7% on average. Its competing phases and elements may have used any of our builds. Put on one zero, their energies agreed within 0.13 meV per atom in nine of ten, but about one magnetic run in fifty ended in another state."}}, "run_times": {"relaxation_and_ground_state": ["The learned potential PET-OMat, first guess at the structure, which DFT may not use (8 atoms): 9 s on 4 vCPUs (AMD EPYC).", "Our DFT code, r²SCAN+rVV10 single point, 2 runs (8 atoms): 27 s (48 k-points, spin-polarised) and 35 s (160 k-points) on 4 vCPUs (Intel Xeon).", "Our DFT code, r²SCAN+rVV10 relaxation (8 atoms, 48 k-points, 5 steps): 28 s on 4 vCPUs (Intel Xeon).", "Our DFT code, r²SCAN+rVV10 single point with band energies, 5 runs (8 atoms, 48 k-points): from 15 s (bands at 7 k-points) to 1.7 min (bands at 59 k-points) on 4 vCPUs (Intel Xeon), summing to 2.9 min."]}}